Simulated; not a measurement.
{"formula": "LaPtSiN", "space_group": "P4/nmm", "property": "orbital make-up of the electronic states", "method": {"name": "r²SCAN, with Löwdin's projections of the states", "program": "our DFT code", "known_error": "In our tests on 61 crystals, our DFT code and VASP agreed within 0.05 eV on a centre and 1 point on a share nine times in ten, but another choice of orbitals often changes a share by 10 to 60% of itself, and typically moves a centre by 0.1 eV, or by 0.3 for an early metal's d and 0.7 for a metal's p."}, "notes": ["Our DFT code projects the states on free atoms' orbitals, made orthogonal by Löwdin's method, and our own script averages over energy, so counts and shares are approximate.", "A shell's centre is the mean energy of the middle 80% of its filled states, over all its element's atoms, and its marks are the means around their 10% and 90% points. Its count includes its share of the bonds, so a formally empty shell has one too.", "What a shell has below the lowest energy that is counted, as in the 2s bands of N, O and F, is left out, so its count can be short.", "Energies are from the Fermi level, and states are counted down to −12 eV. A shell may have gaps between its marks, so its centre is a mean and needn't be a level. Weight in a distant band can pull a mark far out, and the centre too.", "Densities of states are of both spins, and are converged to about 5%, except beside narrow peaks and in dips. Those at the Fermi level are averaged over about 0.1 eV, so beside a steep edge they take in its tail.", "The rest of the states lies in shells that aren't named, such as most elements' outer s, or in no orbital, as between the atoms. Most metals' empty p shells aren't projected on, so their neighbours' counts and shares take in part of that weight.", "The d shell of La is wide enough to take in part of the neighbours' states, so its weight in the filled states and at the Fermi level can be too high.", "The f shell of La is empty in the free atom, so its count is mixed in from other states, and its weight in the filled states and at the Fermi level depends much on the projection.", "These states are calculated without spin–orbit coupling, which would split Pt 5d."], "values": {"filled_shells": {"La 5d": {"electrons_per_atom": 1.7, "centre_eV": -3.37, "lower_mark_eV": -6.7, "upper_mark_eV": -0.4}, "La 4f": {"electrons_per_atom": 0.2, "centre_eV": -2.65, "lower_mark_eV": -5.7, "upper_mark_eV": -0.3}, "Pt 5d": {"electrons_per_atom": 8.9, "centre_eV": -4.82, "lower_mark_eV": -7.3, "upper_mark_eV": -2.7}, "Si 3p": {"electrons_per_atom": 2.4, "centre_eV": -5.03, "lower_mark_eV": -8.6, "upper_mark_eV": -1.1}, "N 2p": {"electrons_per_atom": 4.1, "centre_eV": -4.11, "lower_mark_eV": -5.9, "upper_mark_eV": -2.6}}, "states_at_the_fermi_level_per_eV_per_atom": 0.37, "mean_states_per_eV_per_atom_in_ranges_from_the_fermi_level": {"−1.5 to 0 eV": 0.28, "−0.3 to 0 eV": 0.35, "0 to 0.3 eV": 0.42, "0 to 1.5 eV": 0.32}, "shares_at_the_fermi_level_percent": {"Pt 5d": 32, "La 5d": 29, "Si 3p": 17, "La 4f": 6, "N 2p": 6, "the rest": 9}, "states_at_the_fermi_level_per_eV_per_atom_of_its_element": {"La 5d": 0.43, "La 4f": 0.095, "Pt 5d": 0.48, "Si 3p": 0.25, "N 2p": 0.089}}, "structure": {"origin_choice": 2, "cell": {"a": 3.972, "c": 8.492}, "sites": [["La", "2c", 0.25, 0.25, 0.3452], ["Pt", "2a", 0.75, 0.25, 0], ["Si", "2c", 0.25, 0.25, 0.8353], ["N", "2c", 0.25, 0.25, 0.631]], "relaxed_in": "r²SCAN", "starting_structure": "a calculated one from the Alexandria database"}, "ground_state": {"method": "r²SCAN", "program": "our DFT code", "energy_above_hull_meV_per_atom": 20, "magnetic_order": "none"}, "notes_on_the_results": {"notes": ["Within 1.5 eV of the Fermi level the density of states, per eV and atom and averaged over about 0.1 eV, is highest (0.44) at +0.20 eV. Within 1.5 eV of the Fermi level it is lowest (0.21) at −0.65 eV."]}, "run_times": {"this_property": ["Our DFT code, r²SCAN single point with density of states (8 atoms, 405 k-points, 2,312-point k-mesh for the density of states): 10 s on 16 vCPUs (AMD EPYC)."]}}